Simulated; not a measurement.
{"material": "amorphous Ta₀.₈Si₀.₂O₂.₀₆N₀.₂₃ on Si₃Ge", "family": "amorphous insulators on silicon, germanium and other cubic channels", "design": {"channel": "Si3Ge", "host": "Ta", "guest": "Si", "share": 0.2, "nitrogen": 0.1}, "what": "one cell of amorphous Ta₀.₈Si₀.₂O₂.₀₆N₀.₂₃", "formula": "Ta25N7O64Si6", "method": "Quenched from the melt with the learned potential PET-MAD, which also gave the vibrations, and relaxed with its cell in r²SCAN (our DFT code). The gap with vibrations is from one snapshot, so its difference from the gap at rest is noisy. A gap is at Γ. It passes over one filled level for every 20 anions, and up to as many empty ones that are spread over fewer than ten atoms. The optical permittivity is from r²SCAN in VASP.", "check_against_measurements": {"summary": "This method failed its check, against internal photoemission from one group on 12 channels and photoemission from seven groups on silicon. Between channels, a change in the insulator's conduction edge over the channel's valence edge was 0.68 eV off (root mean square), where 0.5 was allowed and predicting no change gives 0.70. A change of insulator was 0.69 eV off for electrons, against 0.64, and 0.87 for holes, against 0.92. Without silica, both were about twice as far off as predicting no change. Against internal photoemission, the conduction edges of insulators other than silica lay 0.5 eV too low on silicon, on average, and 0.5 eV too high on germanium. Barriers for holes were 0.7 eV too high on average, and Al₂O₃'s and HfO₂'s on silicon 0.9 to 2.3 eV too high. Nine of the alloy channels weren't compared, SiGe among them. The channel's gap, which the barrier for electrons subtracts, is unchecked, as are the density, the permittivity and the bonds.", "properties": {}}, "caveats": ["By our own rule, a cell is partly crystallised if its cations' strongest Bragg peak is over half a perfect crystal's. Glassy ones have 0.15 to 0.4 of it, and some lie between.", "The hybrid's gaps of these glasses can miss those of real films by about 2 eV either way. Silica's is 9.9 eV against a measured 8.9 (Afanas'ev and Stesmans, 2000)."], "quench_ps": 13.8, "partly_crystallised": false, "density_g_cm3": 6.132, "optical_permittivity_zz": 3.837, "gap_ev": {"r2scan": 3.456, "hse06": 4.372, "dielectric_dependent_pbe0": 5.221, "dielectric_dependent_pbe0_with_vibrations": 5.285}, "cations": {"Si": {"anions_around": 4.0, "median_bond_angstrom": 1.632}, "Ta": {"anions_around": 5.28, "median_bond_angstrom": 1.938}}, "largest_force_left_ev_angstrom": 0.05, "structure_from_learned_potential": {"lattice_angstrom": [[11.623, 0.0, 0.0], [0.0, 11.623, 0.0], [0.0, 0.0, 11.623]], "sites_fractional": [["Si", 0.8672, 0.4629, 0.3696], ["Ta", 0.953, 0.2272, 0.2345], ["O", 0.0453, 0.7814, 0.8698], ["O", 0.659, 0.1705, 0.0967], ["Ta", 0.2746, 0.679, 0.3593], ["O", 0.5335, 0.5355, 0.9595], ["O", 0.0266, 0.9982, 0.4652], ["Ta", 0.1288, 0.1807, 0.9516], ["O", 0.4351, 0.4466, 0.7576], ["O", 0.6035, 0.1871, 0.4756], ["Si", 0.3527, 0.9251, 0.3546], ["N", 0.6874, 0.5405, 0.7626], ["O", 0.8876, 0.1688, 0.3705], ["O", 0.8001, 0.8441, 0.788], ["Ta", 0.3863, 0.8079, 0.9304], ["Ta", 0.6128, 0.3458, 0.44], ["O", 0.4769, 0.9927, 0.3625], ["O", 0.2741, 0.9756, 0.7261], ["O", 0.9919, 0.94, 0.6886], ["O", 0.8934, 0.4615, 0.5069], ["Ta", 0.7862, 0.6732, 0.8031], ["O", 0.5202, 0.4754, 0.5004], ["O", 0.4212, 0.407, 0.1082], ["O", 0.3381, 0.2173, 0.2469], ["O", 0.9145, 0.7752, 0.5232], ["O", 0.1935, 0.389, 0.1668], ["O", 0.884, 0.6169, 0.6903], ["N", 0.8723, 0.1349, 0.797], ["Si", 0.7257, 0.2915, 0.0611], ["O", 0.8412, 0.2941, 0.1366], ["Ta", 0.2153, 0.1306, 0.2071], ["Ta", 0.3235, 0.3224, 0.7417], ["N", 0.0952, 0.0516, 0.8694], ["Ta", 0.3472, 0.3871, 0.255], ["Ta", 0.129, 0.9072, 0.7985], ["O", 0.1285, 0.5927, 0.0516], ["O", 0.8423, 0.602, 0.3402], ["O", 0.0643, 0.1766, 0.1174], ["N", 0.2142, 0.3538, 0.6327], ["Ta", 0.5265, 0.5751, 0.8033], ["Ta", 0.6511, 0.9026, 0.8652], ["O", 0.1464, 0.7762, 0.4195], ["O", 0.6932, 0.0482, 0.3175], ["O", 0.3936, 0.1884, 0.691], ["Ta", 0.0083, 0.6876, 0.9977], ["O", 0.7411, 0.3945, 0.3554], ["O", 0.8662, 0.6277, 0.9309], ["O", 0.1515, 0.8085, 0.6542], ["O", 0.108, 0.1933, 0.3218], ["O", 0.5894, 0.7211, 0.3733], ["Ta", 0.7167, 0.0304, 0.1545], ["O", 0.6899, 0.3719, 0.5859], ["Ta", 0.0781, 0.4994, 0.1909], ["Ta", 0.6074, 0.0243, 0.4521], ["O", 0.7636, 0.2938, 0.9277], ["O", 0.2593, 0.9895, 0.2717], ["Ta", 0.5275, 0.6317, 0.5085], ["O", 0.391, 0.6802, 0.84], ["N", 0.9718, 0.3961, 0.2888], ["Ta", 0.3528, 0.0423, 0.6074], ["O", 0.5387, 0.5834, 0.1823], ["O", 0.2436, 0.3746, 0.392], ["O", 0.5063, 0.0029, 0.5896], ["O", 0.4401, 0.7647, 0.0729], ["O", 0.3076, 0.9306, 0.4876], ["O", 0.4948, 0.3512, 0.3275], ["O", 0.5193, 0.6725, 0.6599], ["Si", 0.5362, 0.4822, 0.0878], ["Ta", 0.8043, 0.469, 0.6478], ["Ta", 0.1741, 0.2737, 0.4957], ["O", 0.6261, 0.7355, 0.8598], ["O", 0.8335, 0.0738, 0.5585], ["O", 0.6996, 0.7112, 0.1291], ["O", 0.4873, 0.9237, 0.8792], ["O", 0.3632, 0.6576, 0.4921], ["N", 0.3749, 0.7924, 0.2938], ["O", 0.8665, 0.0709, 0.169], ["O", 0.2731, 0.149, 0.5054], ["O", 0.0246, 0.2132, 0.5412], ["O", 0.7045, 0.6264, 0.5331], ["Ta", 0.0597, 0.8505, 0.5318], ["Si", 0.9465, 0.1135, 0.4838], ["Si", 0.879, 0.2689, 0.8505], ["O", 0.8763, 0.3669, 0.7477], ["O", 0.2401, 0.2774, 0.8716], ["O", 0.6019, 0.8977, 0.1853], ["O", 0.2528, 0.1171, 0.0492], ["O", 0.3417, 0.5498, 0.2872], ["N", 0.9537, 0.7901, 0.1068], ["O", 0.8134, 0.8149, 0.3065], ["Ta", 0.5439, 0.7497, 0.2052], ["Ta", 0.8449, 0.6989, 0.1893], ["O", 0.6938, 0.887, 0.5025], ["O", 0.9287, 0.564, 0.1294], ["Ta", 0.7714, 0.7536, 0.45], ["O", 0.6726, 0.0121, 0.7517], ["Ta", 0.8404, 0.0125, 0.7117], ["O", 0.6477, 0.3996, 0.0946], ["O", 0.2394, 0.8619, 0.9269], ["O", 0.716, 0.9544, 0.999], ["O", 0.998, 0.2831, 0.9222], ["O", 0.1281, 0.602, 0.2965]]}, "structure_after_r2scan": {"lattice_angstrom": [[11.506, 0.021, 0.1], [0.021, 11.4, 0.094], [0.1, 0.094, 12.006]], "sites_fractional": [["Si", 0.8714, 0.4641, 0.3728], ["Ta", 0.954, 0.2235, 0.236], ["O", 0.0378, 0.7743, 0.8677], ["O", 0.6637, 0.1743, 0.0954], ["Ta", 0.2722, 0.6735, 0.3624], ["O", 0.5379, 0.53, 0.9558], ["O", 0.0306, 0.0009, 0.4704], ["Ta", 0.1301, 0.177, 0.9511], ["O", 0.4397, 0.4434, 0.7596], ["O", 0.6, 0.1847, 0.4824], ["Si", 0.3408, 0.9277, 0.3571], ["N", 0.6913, 0.5426, 0.7579], ["O", 0.8869, 0.1642, 0.3709], ["O", 0.8059, 0.8487, 0.7947], ["Ta", 0.3833, 0.8072, 0.9392], ["Ta", 0.6154, 0.3459, 0.4456], ["O", 0.4637, 0.9988, 0.3637], ["O", 0.2679, 0.9711, 0.7213], ["O", 0.9945, 0.9446, 0.6885], ["O", 0.8987, 0.4649, 0.5055], ["Ta", 0.7935, 0.674, 0.8032], ["O", 0.517, 0.471, 0.5057], ["O", 0.4272, 0.4048, 0.1121], ["O", 0.3434, 0.2124, 0.2446], ["O", 0.9125, 0.7805, 0.523], ["O", 0.1975, 0.3862, 0.1712], ["O", 0.8888, 0.6201, 0.6884], ["N", 0.8723, 0.1379, 0.7968], ["Si", 0.7352, 0.2962, 0.0609], ["O", 0.8502, 0.2976, 0.134], ["Ta", 0.2157, 0.1323, 0.2014], ["Ta", 0.3283, 0.3185, 0.7397], ["N", 0.0929, 0.0464, 0.8729], ["Ta", 0.3561, 0.3835, 0.2563], ["Ta", 0.1239, 0.902, 0.7982], ["O", 0.1282, 0.5907, 0.0503], ["O", 0.8446, 0.6057, 0.3419], ["O", 0.0641, 0.179, 0.1143], ["N", 0.222, 0.3561, 0.6308], ["Ta", 0.5287, 0.5746, 0.8034], ["Ta", 0.6524, 0.9053, 0.8698], ["O", 0.1411, 0.7642, 0.4278], ["O", 0.6808, 0.0551, 0.3109], ["O", 0.3949, 0.1825, 0.6852], ["Ta", 0.0021, 0.6818, 0.9978], ["O", 0.7444, 0.3952, 0.3609], ["O", 0.8653, 0.6154, 0.9278], ["O", 0.146, 0.7988, 0.6582], ["O", 0.1063, 0.1908, 0.3131], ["O", 0.5855, 0.7167, 0.373], ["Ta", 0.7151, 0.0301, 0.1535], ["O", 0.6958, 0.3724, 0.5835], ["Ta", 0.0806, 0.4989, 0.1886], ["Ta", 0.6001, 0.0237, 0.4441], ["O", 0.7697, 0.2999, 0.9302], ["O", 0.2494, 0.988, 0.271], ["Ta", 0.5256, 0.6309, 0.5119], ["O", 0.3973, 0.6813, 0.848], ["N", 0.9735, 0.3961, 0.2905], ["Ta", 0.3481, 0.0382, 0.6039], ["O", 0.5375, 0.5864, 0.1741], ["O", 0.2466, 0.3752, 0.3895], ["O", 0.4992, 0.9891, 0.5808], ["O", 0.4307, 0.7696, 0.0819], ["O", 0.2903, 0.9306, 0.486], ["O", 0.5001, 0.3526, 0.3312], ["O", 0.5147, 0.6682, 0.6596], ["Si", 0.5407, 0.4839, 0.0835], ["Ta", 0.8085, 0.4719, 0.6455], ["Ta", 0.177, 0.2817, 0.4988], ["O", 0.631, 0.7349, 0.8566], ["O", 0.8364, 0.0799, 0.5639], ["O", 0.6986, 0.7166, 0.1366], ["O", 0.4869, 0.9234, 0.8872], ["O", 0.3608, 0.6522, 0.4913], ["N", 0.3702, 0.7933, 0.3005], ["O", 0.8656, 0.0695, 0.1747], ["O", 0.2742, 0.1529, 0.5049], ["O", 0.0236, 0.2222, 0.5339], ["O", 0.7049, 0.6256, 0.531], ["Ta", 0.0636, 0.8499, 0.5366], ["Si", 0.9472, 0.1168, 0.4841], ["Si", 0.8825, 0.2724, 0.8497], ["O", 0.88, 0.3701, 0.7463], ["O", 0.2413, 0.2715, 0.8653], ["O", 0.5945, 0.9005, 0.1889], ["O", 0.2542, 0.1148, 0.0477], ["O", 0.3455, 0.5495, 0.2869], ["N", 0.9464, 0.793, 0.0967], ["O", 0.8173, 0.8215, 0.3055], ["Ta", 0.5345, 0.7505, 0.2105], ["Ta", 0.8443, 0.7046, 0.1914], ["O", 0.6924, 0.8885, 0.492], ["O", 0.9265, 0.5657, 0.1307], ["Ta", 0.7755, 0.7529, 0.4452], ["O", 0.6697, 0.0125, 0.7535], ["Ta", 0.8395, 0.0168, 0.7126], ["O", 0.6564, 0.4056, 0.0959], ["O", 0.2341, 0.8562, 0.9229], ["O", 0.7135, 0.9569, 0.0015], ["O", 0.0019, 0.2846, 0.9184], ["O", 0.1276, 0.6059, 0.2873]]}, "run_times": ["r²SCAN and HSE06 on the channel's crystal in our DFT code (8 atoms): 120 s on 16 vCPUs (Intel Xeon).", "melt, quench and vibrations of the glass with PET-MAD, 6 runs (102 atoms): 837 to 2,651 s each on 4 vCPUs (AMD EPYC, Intel Xeon).", "r²SCAN relaxation of the glass in our DFT code, 6 runs (102 atoms): 192 to 663 s each on 16 vCPUs (AMD EPYC, Intel Xeon).", "levels of the glass in our DFT code, once with HSE06 and twice with dielectric-dependent PBE0, 6 runs (102 atoms): 224 to 734 s each on 16 vCPUs (AMD EPYC, Intel Xeon).", "melt and quench of the insulator on the channel with PET-MAD, 10 runs (218 atoms): 1,091 to 1,811 s each on 16 vCPUs (AMD EPYC).", "r²SCAN relaxation of the stack in our DFT code, 10 runs (218 atoms): 218 to 512 s each on 16 vCPUs (AMD EPYC, Intel Xeon)."]}